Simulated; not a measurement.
{"formula": "LaPt3Au2", "space_group": "P6/mmm", "property": "orbital make-up of the electronic states", "method": {"name": "r²SCAN, with Löwdin's projections of the states", "program": "our DFT code", "known_error": "In our tests on 61 crystals, our DFT code and VASP agreed within 0.05 eV on a centre and 1 point on a share nine times in ten, but another choice of orbitals often changes a share by 10 to 60% of itself, and typically moves a centre by 0.1 eV, or by 0.3 for an early metal's d and 0.7 for a metal's p."}, "notes": ["Our DFT code projects the states on free atoms' orbitals, made orthogonal by Löwdin's method, and our own script averages over energy, so counts and shares are approximate.", "A shell's centre is the mean energy of the middle 80% of its filled states, over all its element's atoms, and its marks are the means around their 10% and 90% points. Its count includes its share of the bonds, so a formally empty shell has one too.", "Energies are from the Fermi level, and states are counted down to −12 eV, or −17 for La 5d. A shell may have gaps between its marks, so its centre is a mean and needn't be a level. Weight in a distant band can pull a mark far out, and the centre too.", "Densities of states are of both spins, and are converged to about 5%, except beside narrow peaks and in dips. Those at the Fermi level are averaged over about 0.1 eV, so beside a steep edge they take in its tail.", "The rest of the states lies in shells that aren't named, such as most elements' outer s, or in no orbital, as between the atoms. Most metals' empty p shells aren't projected on, so their neighbours' counts and shares take in part of that weight.", "The d shell of La is wide enough to take in part of the neighbours' states, so its weight in the filled states and at the Fermi level can be too high.", "The f shell of La is empty in the free atom, so its count is mixed in from other states, and its weight in the filled states and at the Fermi level depends much on the projection.", "These states are calculated without spin–orbit coupling, which would split Au 5d and Pt 5d."], "values": {"filled_shells": {"La 5d": {"electrons_per_atom": 1.9, "centre_eV": -3.68, "lower_mark_eV": -6.6, "upper_mark_eV": -1.0}, "La 4f": {"electrons_per_atom": 0.2, "centre_eV": -2.61, "lower_mark_eV": -5.7, "upper_mark_eV": -0.7}, "Pt 5d": {"electrons_per_atom": 9.1, "centre_eV": -3.03, "lower_mark_eV": -5.8, "upper_mark_eV": -1.0}, "Au 5d": {"electrons_per_atom": 9.6, "centre_eV": -4.93, "lower_mark_eV": -6.4, "upper_mark_eV": -2.4}}, "states_at_the_fermi_level_per_eV_per_atom": 0.45, "mean_states_per_eV_per_atom_in_ranges_from_the_fermi_level": {"−1.5 to 0 eV": 0.74, "−0.3 to 0 eV": 0.49, "0 to 0.3 eV": 0.48, "0 to 1.5 eV": 0.47}, "shares_at_the_fermi_level_percent": {"Pt 5d": 48, "La 5d": 14, "Au 5d": 6, "La 4f": 2, "the rest": 30}, "states_at_the_fermi_level_per_eV_per_atom_of_its_element": {"La 5d": 0.39, "La 4f": 0.05, "Pt 5d": 0.43, "Au 5d": 0.083}}, "structure": {"cell": {"a": 5.5, "c": 4.478}, "sites": [["La", "1a", 0, 0, 0], ["Pt", "3g", 0.5, 0, 0.5], ["Au", "2c", "1/3", "2/3", 0]], "relaxed_in": "r²SCAN", "starting_structure": "a calculated one from the Alexandria database"}, "ground_state": {"method": "r²SCAN", "program": "our DFT code", "energy_above_hull_meV_per_atom": 47, "magnetic_order": "none"}, "notes_on_the_results": {"notes": ["Within 1.5 eV of the Fermi level the density of states, per eV and atom and averaged over about 0.1 eV, is highest (1.22) at the lower end of that range. Within 1.5 eV of the Fermi level it is lowest (0.31) at +0.55 eV."]}, "run_times": {"this_property": ["Our DFT code, r²SCAN single point with density of states (6 atoms, 8×8×8 k-mesh, 2,940-point k-mesh for the density of states): 30 s on 4 vCPUs (AMD EPYC)."]}}